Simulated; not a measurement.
{"property": "capture of carriers at a defect's level", "host": "monoclinic HfO₂", "formula": "HfO2", "space_group": "P2_1/c", "defect": "Ca on a site of Hf next to Ti on a site of Hf", "symbol": "Ca_Hf–Ti_Hf", "level": "(+1/0)", "series": ["Capture at the levels of Ca_Hf–Ti_Hf in monoclinic HfO₂", "Capture at the (+1/0) level of Ca_Hf in monoclinic HfO₂, alone and with a neighbouring defect", "Capture at the (+1/0) level of Ti_Hf in monoclinic HfO₂, alone and with a neighbouring defect"], "method": "Every value is calculated by DFT, and not measured, in our plane-wave PAW DFT code. Each is under its method's name: the screened hybrid HSE06; DD-r²SCAN, which is r²SCAN with a share of 1/ε∞ = 0.22 of unscreened exact exchange; the middle-range hybrid HISS; or plain r²SCAN, whose gap is too narrow. The cell has 144 sites, on r²SCAN's lattice, with one mean-value k-point and smooth cutoffs centred on 510 eV (HSE06 and HISS) and 540 eV (DD-r²SCAN and r²SCAN). Each charge's start came from a search of many sites, shapes and spins in r²SCAN and HSE06, on an earlier build. HSE06 relaxed those starts. To find two states that a downhill path joins, one charge's structure is then given the other charge and relaxed. Each method relaxed both states at those spins, and followed each along the line through the minima, with closed shells kept unpolarised. Lower electronic states were searched for at both minima's structures, and not at the other points. The points take a looser SCF tolerance than the default, which moved a test's energy by under 0.2 meV. Where the carrier leaves its orbital on the defect, the difference of the two curves is extended as a straight line. Levels have Kumagai and Oba's correction (Phys. Rev. B 89, 195205), and count from that method's own band edges. The ions beyond the cell are added, as a second vibration that a point charge displaces, to the relaxation energies, Huang–Rhys factors, light, barriers and cross-sections. Cross-sections follow Alkauskas, Yan and Van de Walle (Phys. Rev. B 90, 075202), on each method's anharmonic curves. All take HSE06's electron–phonon coupling with the bands within 26 meV of the edge, uncorrected for the cell's charge, and a point charge's Sommerfeld factor at HSE06's harmonic mean mass. That analysis is by our own code. There is no spin–orbit coupling, dispersion term, vibrational entropy or narrowing of the gap by vibrations.", "lab_check": {"result": "This kind missed most of the marks that were set before it was compared with measurements. Only its levels passed. The figures are HSE06's, mostly for Si, Ge and GaN, and no gate oxide or silicon nitride was checked.", "levels": "Passed in HSE06 and DD-r²SCAN, and missed in the other two. 55 of 57 were found, and missed by 0.13 eV on average (10% of the gap), and by up to 0.67. DD-r²SCAN's missed by 0.13, HISS's by 0.18 and r²SCAN's by 0.28. Differences within a host missed by 0.14 eV, which is 90% of their mean size, though those over 0.2 eV had the right sign in 93% of pairs. The only three in oxides (Ga₂O₃ and ZnO) were all about 0.4 eV too shallow (34 to 71% of their depth). HSE06's gaps of GaN and AlN are 8% too narrow, and the other hybrids' 5 to 16% too wide. Oxides' gaps may be further off.", "relaxation_energies": "Missed. 20 were too large by 0.17 eV on average (53% of the measured mean), as an offset and not a factor, and the other hybrids' were larger still. In GaN about 0.07 eV of that comes from how the measured ones are defined. Changes within a host were good to 28%, and those over 0.1 eV had the right sign in 96% of pairs. Ten phonon energies were 37% too low, largely as they leave out the ions beyond the cell.", "light": "Missed. All 16 energies were too low, by 0.45 eV on average (17%; DD-r²SCAN's missed by 12% and HISS's by 11%) and by up to 1.3 in ZnO, though changes over 0.2 eV within a host all had the right sign. Ten widths in GaN were within 11% on average, but their order was unreliable.", "cross_sections": "Missed badly. 30 of 44 got a value. The 16 that release under three times their relaxation energy were off by a median factor of 10, and by up to 10⁵. The other 14 were off by a median factor of about 6,000, and by up to 10¹⁰ or more, nearly all too low, as were all 7 at attractive centres.", "barriers": "Missed. The cross-sections' own had a value for only 11, which missed by 0.02 eV on average, or as much as their size. Of the 16 classical barriers on the curves, 8 were under 0.1 eV, and the rest were 0.12 to 2.3 eV. So a high barrier or a small cross-section here doesn't show that the real capture is slow."}, "known_error": "A random sample, of 69 levels of 25 defects, was repeated in HSE06 in a cell about twice as large, at one k-point. In gaps over 2 eV the levels moved by 0.3% of the gap on average, the relaxation energies by 1.5% of their mean and the barriers by 5% of theirs. In narrower gaps those were 1.3%, 7% and 27%, the last mostly in a few cases. Cross-sections typically moved under twofold, but at worst by over 10⁵ (in Ge). By the later, fuller set of those repeats, about one in nine distances between the minima, and one in seven Huang–Rhys factors, moved by 10% or more. Searching 26 crossings in all coordinates changed their barriers by about 20% of their mean, and lowered 5 by over 0.1 eV. In a small cell, VASP's HSE06 repeated 172 sums of the two relaxation energies to 0.3% of their mean in the wider gaps, and to 0.5% in the narrower. In one more it ended in another electronic state, and was 55% higher. A barrier that rests on an extended curve is rough. Searching 61 defects again, with three times the random moves, found a lower state at 7 of their 183 stable charges (4%).", "definitions": "Q is the mass-weighted distance along the straight line from the higher charge's minimum (x = 0) to the lower's (x = 1). A charge's relaxation energy is its energy at the other's structure above its own minimum. Its phonon energy is from the cell's curvature along Q about that minimum, and its Huang–Rhys factor counts the phonons in its relaxation. A barrier on the curves is the least classical energy at which the two states meet, with the carrier at its band's edge. Tunnelling or a crossing off the line can make a real activation energy far lower, and a repulsive centre's field adds to it. Marcus's is (released − λ)²/4λ, for the mean relaxation energy λ, where the two are within twofold. A capture is inverted if it releases more than the final charge's relaxation energy. Light's energies are vertical ones, between the level and that band's edge. They're given where they lie in the gap and both charges keep the carrier on the defect, and don't show that it glows. A width is at half height, for a Gaussian. It takes one vibration along the line for all those in the cell, and so is narrower than they would give wherever soft and stiff ones both take part. A cross-section is for direct capture by many phonons alone, into one final structure, and is the coefficient over √(3kT/m), with the density-of-states mass. It leaves out capture through excited or hydrogen-like states, other vibrations, Auger capture and light, so a real one can be far larger. The carrier is taken to be in its band, though many oxides trap holes by themselves. A host's atom between the sites, with an empty site beside it, has sometimes just swung aside by about 1 Å, with its bonds whole. A small v is a vacancy.", "notes_with_values_in_HSE06_unless_they_name_another_method": ["In this host HSE06 traps a hole with no defect, about 0.11 eV from its band's edge. So a defect binds one only by as much as its level is deeper than that.", "Some of these results are doubtful; see the notes after them."], "band_gap_eV": {"HSE06": 5.72, "DD-r²SCAN": 6.58, "HISS": 6.58, "r²SCAN": 4.59}, "level_above_valence_band_eV": {"HSE06": 0.71, "DD-r²SCAN": 1.08, "HISS": 1.14, "r²SCAN": 0.07}, "distance_between_the_minima_u½Å": {"HSE06": 3.82, "DD-r²SCAN": 3.8, "HISS": 3.7, "r²SCAN": 3.51}, "longest_move_of_an_atom_Å": {"HSE06": 0.3, "DD-r²SCAN": 0.29, "HISS": 0.25, "r²SCAN": 0.33}, "part_of_each_relaxation_energy_from_ions_beyond_the_cell_eV": 0.28, "states": [{"charge": 1, "net_spin_μB": 1, "structure_in_HSE06": "One O lies between the sites, with 1 O at 1.31 Å, 2 Hf at 2.28 to 2.80 Å and 1 Ca at 2.33 Å. One Ca lies on a 7-fold site of Hf, with 7 O at 2.14 to 2.46 Å. One Ti lies on a 7-fold site of Hf, with 6 O at 1.91 to 2.31 Å. A 3-fold site of O is empty, 1.21 Å from the O, 2.20 Å from the Ca and 2.33 Å from the Ti.", "relaxation_is_a_rough_one_from_an_extended_curve_in": "HSE06, DD-r²SCAN, HISS and r²SCAN", "relaxation_energy_eV": {"HSE06": 1.2, "DD-r²SCAN": 1.31, "HISS": 1.53, "r²SCAN": 0.92}, "phonon_energy_meV": {"HSE06": 25, "DD-r²SCAN": 26, "HISS": 29, "r²SCAN": 20}, "Huang_Rhys_factor": {"HSE06": 40.0, "DD-r²SCAN": 43.0, "HISS": 47.0, "r²SCAN": 36.0}}, {"charge": 0, "net_spin_μB": 0, "structure_in_HSE06": "One O lies between the sites, with 1 O at 1.44 Å, 2 Hf at 2.24 to 2.48 Å and 1 Ca at 2.29 Å. One Ca lies on a 7-fold site of Hf, with 7 O at 2.19 to 2.36 Å. One Ti lies on a 7-fold site of Hf, with 6 O at 1.90 to 2.32 Å. A 3-fold site of O is empty, 1.39 Å from the O, 2.13 Å from the Ca and 2.33 Å from the Ti.", "relaxation_energy_eV": {"HSE06": 1.47, "DD-r²SCAN": 1.54, "HISS": 1.63, "r²SCAN": 1.11}, "phonon_energy_meV": {"HSE06": 27, "DD-r²SCAN": 27, "HISS": 29, "r²SCAN": 25}, "Huang_Rhys_factor": {"HSE06": 48.0, "DD-r²SCAN": 50.0, "HISS": 50.0, "r²SCAN": 37.0}}], "electron_capture": {"reaction": "Ca_Hf–Ti_Hf(+1) + e⁻ → Ca_Hf–Ti_Hf(0)", "centre": "attractive", "energy_released_eV": {"HSE06": 5.01, "DD-r²SCAN": 5.5, "HISS": 5.44, "r²SCAN": 4.52}, "barrier_rests_on_an_extended_curve_in": "HSE06 and r²SCAN", "barrier_on_the_curves_eV": {"HSE06": "over 2.5", "DD-r²SCAN": "over 2.5", "HISS": "over 2.5", "r²SCAN": "over 2.5"}, "Marcus's_barrier_eV": {"HSE06": "over 2.5", "DD-r²SCAN": "over 2.5", "HISS": 2.36, "r²SCAN": "over 2.5"}, "emitted_light_eV": {"HSE06": 3.53, "DD-r²SCAN": 3.96, "HISS": 3.81, "r²SCAN": 3.41}, "its_width_at_0_K_eV": {"HSE06": 0.55, "DD-r²SCAN": 0.56, "HISS": 0.59, "r²SCAN": 0.49}, "doubts_on_the_cross_section": "In HSE06 the capture releases over three times its relaxation energy, where one vibration gives far too little, and other routes usually take over. An attractive centre often captures much faster through its hydrogen-like states.", "direct_multiphonon_cross_section_at_300_K_cm²": {"HSE06": "under 1e-24", "DD-r²SCAN": "under 1e-24", "HISS": "under 1e-24", "r²SCAN": "under 1e-24"}, "in_HSE06": {"coupling_eV_per_u½Å": 0.023, "coupling_taken_at": "Ca_Hf–Ti_Hf(+1)", "Sommerfeld_factor_at_300_K": 10.0}}, "hole_capture": {"reaction": "Ca_Hf–Ti_Hf(0) + h⁺ → Ca_Hf–Ti_Hf(+1)", "centre": "neutral", "energy_released_eV": {"HSE06": 0.71, "DD-r²SCAN": 1.08, "HISS": 1.14, "r²SCAN": 0.07}, "barrier_rests_on_an_extended_curve_in": "HSE06, DD-r²SCAN, HISS and r²SCAN", "barrier_on_the_curves_eV": {"HSE06": 0.06, "DD-r²SCAN": 0.01, "HISS": 0.03, "r²SCAN": 0.21}, "Marcus's_barrier_eV": {"HSE06": 0.07, "DD-r²SCAN": 0.02, "HISS": 0.03, "r²SCAN": 0.22}, "absorbed_light_that_frees_the_carrier_eV": {"HSE06": 2.19, "DD-r²SCAN": 2.62, "HISS": 2.77, "r²SCAN": 1.17}, "doubts_on_the_cross_section": "A value over 1.4e-14 cm² passes what s-wave scattering allows at 300 K, so it only shows that the capture is very fast.", "direct_multiphonon_cross_section_at_300_K_cm²": {"HSE06": 5.7e-15, "DD-r²SCAN": 3.4e-14, "HISS": 1.6e-14, "r²SCAN": 1.2e-17}, "its_range_among_the_hybrids_in_decades": 0.8, "in_HSE06": {"coupling_eV_per_u½Å": 0.033, "coupling_taken_at": "Ca_Hf–Ti_Hf(+1)", "Sommerfeld_factor_at_300_K": 1.0, "coefficient_at_300_K_cm³_per_s": 3.7e-08, "cross_section_cm²": {"150 K": 4e-15, "450 K": 6.7e-15}, "its_activation_energy_near_300_K_eV": 0.01}}, "agreement_between_methods": {"the_level_lies": {"in the gap's lower half": "HSE06, DD-r²SCAN, HISS and r²SCAN"}, "the_lower_barrier_on_the_curves_is": {"the hole's": "HSE06, DD-r²SCAN, HISS and r²SCAN"}, "the_electron's_capture_is": {"inverted": "HSE06, DD-r²SCAN, HISS and r²SCAN"}, "the_hole's_capture_is": {"not inverted": "HSE06, DD-r²SCAN, HISS and r²SCAN"}, "range_of_λ_among_the_hybrids_as_percent_of_its_mean": 17}, "atoms_in_HSE06": {"orbital_that_takes_the_carrier": "By Löwdin's projections at x = 0.5 and one k-point, which can make like atoms differ, it has 37% on O1 (mostly p), 31% on O2 (mostly p) and 13% on O12 (mostly p), and 4% on the half of the atoms that is furthest from the defect.", "bonds_and_near_distances_that_change_most_Å_from_+1_to_0": ["Hf2–O1 2.803 → 2.476", "Hf3–O2 2.316 → 2.155", "O2–Ca1 2.462 → 2.322", "Hf2–O2 2.268 → 2.132", "O1–O2 1.315 → 1.443", "O13–Hf2 2.080 → 2.185"], "columns": "atom | place at x = 0, in Å from the defect's middle | move to x = 1, in Å | moments at x = 0 and 1, in μB | Bader charges likewise", "nearest_atoms": ["O1 | 0.46 0.43 1.25 | -0.05 0.03 0.17 | 0.42 0.00 | -0.42 -0.73", "Ca1 | -0.71 -1.51 0.69 | 0.06 0.07 0.03 | 0.02 0.00 | 1.59 1.59", "Ti1 | -0.27 0.87 -2.02 | -0.01 0.00 0.00 | 0.00 0.00 | 2.41 2.40", "O2 | 0.46 -0.19 2.41 | -0.10 -0.25 0.14 | 0.38 0.00 | -0.49 -0.77", "O3 | 0.88 -0.58 -2.47 | -0.01 -0.02 0.00 | 0.00 0.00 | -1.31 -1.31", "O4 | -1.54 -0.12 -0.97 | -0.01 0.01 -0.01 | 0.00 0.00 | -1.35 -1.35", "O5 | 1.32 1.75 -1.40 | -0.03 -0.03 0.01 | 0.00 0.00 | -1.31 -1.31", "O6 | -0.85 2.25 -3.22 | 0.00 0.00 0.00 | 0.00 0.00 | -1.34 -1.34", "O7 | -1.34 -0.19 -3.52 | 0.00 0.00 -0.01 | 0.00 0.00 | -1.37 -1.38", "O8 | -1.42 -2.90 -0.77 | 0.02 0.02 0.01 | 0.00 0.00 | -1.40 -1.40", "Hf1 | 2.37 1.31 0.39 | -0.12 -0.03 0.07 | 0.00 0.00 | 2.75 2.77", "O9 | 1.25 -2.37 1.13 | 0.03 -0.03 -0.04 | 0.01 0.00 | -1.36 -1.36", "O10 | -1.83 -2.95 2.02 | 0.00 0.01 0.00 | 0.00 0.00 | -1.40 -1.40", "O11 | -1.28 2.42 -0.64 | -0.01 0.01 -0.01 | 0.00 0.00 | -1.38 -1.38", "O12 | 1.10 2.79 1.05 | 0.03 0.11 -0.04 | 0.09 0.00 | -1.30 -1.35", "Hf2 | -1.22 0.95 3.44 | 0.12 -0.03 -0.10 | 0.00 0.00 | 2.76 2.78", "Hf3 | 2.00 -1.83 2.94 | -0.04 0.01 -0.01 | 0.01 0.00 | 2.74 2.75", "O13 | -2.18 2.38 4.60 | 0.03 0.00 -0.03 | 0.00 0.00 | -1.40 -1.41"]}, "curves_in_HSE06": {"columns": "x | Q in u½Å | the cell's energy in eV above its own minimum, of Ca_Hf–Ti_Hf(+1) | of Ca_Hf–Ti_Hf(0). Brackets mark a point that the curve leaves out, as one charge's electrons are changing their state there or before it, and a dash one that wasn't obtained.", "points": ["-1.60 | -6.11 | 2.576 | (6.625)", "-1.15 | -4.38 | 1.382 | 4.849", "-0.74 | -2.83 | 0.593 | 3.365", "-0.36 | -1.38 | 0.144 | 2.147", "0.00 | 0.00 | 0.000 | 1.190", "0.25 | 0.96 | 0.067 | 0.679", "0.50 | 1.91 | 0.261 | 0.305", "0.75 | 2.87 | 0.544 | 0.077", "1.00 | 3.82 | (0.740) | 0.000", "1.34 | 5.12 | (0.880) | 0.142", "1.69 | 6.48 | (1.315) | 0.602", "2.06 | 7.87 | (2.088) | 1.404", "2.43 | 9.31 | (3.261) | 2.606"]}, "repeats": {"HSE06_in_96_sites_at_one_k_point": {"note": "A relaxation energy is a rough one, from an extended curve.", "level_above_valence_band_eV": 0.71, "distance_u½Å": 3.91, "relaxation_energies_eV": [1.21, 1.47], "barriers_eV": {"electron": "over 2.5", "hole": 0.06}}, "HSE06_in_288_sites_at_one_k_point": {"note": "A relaxation energy is a rough one, from an extended curve.", "level_above_valence_band_eV": 0.71, "distance_u½Å": 4.02, "relaxation_energies_eV": [1.2, 1.48], "barriers_eV": {"electron": "over 2.5", "hole": 0.06}, "cross_sections_at_300_K_cm²": {"electron": "under 1e-24", "hole": 2.9e-15}}}, "host_crystal": {"primitive_cell_Å": ["5.1136 0.0000 -0.0068", "0.0000 5.1816 0.0000", "-0.8647 0.0000 5.2237"], "supercell_matrix": [[-1, 2, -1], [1, 2, 1], [2, -1, -1]], "nearest_image_Å": 12.4, "means_over_directions_in_r²SCAN": {"optical_permittivity": 4.55, "static_permittivity": 17.6, "mean_longitudinal_optical_phonon_meV": 83}, "masses_of_one_band_and_valley_in_HSE06": {"electron": {"density_of_states": 1.6, "harmonic_mean": 1.3}, "hole": {"density_of_states": 3.1, "harmonic_mean": 2.7}}}, "notes_on_the_results": {"notes_with_values_in_HSE06_unless_they_name_another_method": ["The search for starts, in HSE06 or r²SCAN, met a state a little under its own lowest Ca_Hf–Ti_Hf(+1), at this charge or another, in which the host had rearranged further or another defect had formed. That state wasn't taken as a start."]}, "run_times": ["HSE06 relaxation and search for lower electronic states in our DFT code, 3 runs (144 atoms): 35 to 48 s each on one H100.", "HSE06 in our DFT code: both charges' relaxations, the points of both curves, and the searches for lower electronic states, 3 runs (96 to 288 atoms): 195 to 1,005 s each on one H100.", "HSE06 relaxation of the perfect supercell, and band edges in the primitive cell, in our DFT code, 3 runs (96 to 288 atoms): 12 to 42 s each on one H200.", "HSE06 electron–phonon couplings with the band edges in our DFT code, 2 runs (144 to 288 atoms): 120 to 572 s each on one H100.", "DD-r²SCAN in our DFT code: both charges' relaxations, the points of both curves, and the searches for lower electronic states (144 atoms): 349 s on one H100.", "DD-r²SCAN relaxation of the perfect supercell, and band edges in the primitive cell, in our DFT code (144 atoms): 17 s on one H200.", "HISS in our DFT code: both charges' relaxations, the points of both curves, and the searches for lower electronic states (144 atoms): 341 s on one H100.", "HISS relaxation of the perfect supercell, and band edges in the primitive cell, in our DFT code (144 atoms): 49 s on one H200.", "r²SCAN in our DFT code: both charges' relaxations, the points of both curves, and the searches for lower electronic states (144 atoms): 1,555 s on 32 vCPUs (AMD EPYC 9755).", "r²SCAN relaxation of the perfect supercell, and band edges in the primitive cell, in our DFT code (144 atoms): 20 s on 32 vCPUs (AMD EPYC)."]}